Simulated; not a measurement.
{"formula": "HfPdSn", "space_group": "F-43m", "property": "relaxed structure and ground state", "method": {"name": "vdW-DF-cx", "program": "VASP 6.6.1", "in_general": "The crystal is relaxed with density functional theory in VASP, a plane-wave PAW code, using vdW-DF-cx, a nonlocal van der Waals functional, with spin. DFT starts from a learned potential's guess (PET-MAD or PET-OMat) where that lies near the starting structure, and from the starting structure too where the guess goes far. A few collinear magnetic orders are tried wherever a moment survives, and the relaxation keeps the starting symmetry unless such an order lowers it. All this is at 0 K, for perfectly ordered crystals, without zero-point energy, spin–orbit coupling or a Hubbard U. VASP gives the energies, forces and stresses, and our own optimiser moves the atoms and the cell, with the stress corrected for the finite cutoff."}, "values": {"volume_Å3_per_atom": 20.69, "density_g_per_cm3": 10.8, "formation_energy_eV_per_atom": -0.724, "band_gap_eV": 0.4, "least_direct_gap_eV": 1.27, "magnetic_order": "none"}, "structure": {"cell": {"a": 6.285}, "sites": [["Hf", "4a", 0, 0, 0], ["Pd", "4c", 0.25, 0.25, 0.25], ["Sn", "4b", 0.5, 0.5, 0.5]], "relaxed_in": "vdW-DF-cx", "starting_structure": "a measured one from the Crystallography Open Database", "before_relaxation": {"space_group": "F-43m", "cell": {"a": 6.299}, "sites": [["Hf", "4a", 0, 0, 0], ["Pd", "4c", 0.25, 0.25, 0.25], ["Sn", "4b", 0.5, 0.5, 0.5]]}}, "measured": ["Measured at an unlisted temperature: a = 6.299 Å (Marazza et al., Journal of the Less-Common Metals 39, 341, 1975; COD 1527754). The relaxed volume is 0.7% smaller."], "notes_on_the_results": {"notes": ["Relaxed HfPdSn: space group F-43m, 3 atoms in the primitive cell, 20.69 Å³ per atom, 10.80 g/cm³", "Neighbours: Hf has 4 Pd at 2.72 Å and 6 Sn at 3.14 Å. Pd has 4 Sn at 2.72 Å and 4 Hf at 2.72 Å. Sn has 4 Pd at 2.72 Å and 6 Hf at 3.14 Å.", "Formation energy: −0.724 eV per atom, from hcp Hf (space group P6_3/mmc), fcc Pd (space group Fm-3m) and white Sn (space group I4_1/amd; vdW-DF-cx puts this form 56 meV per atom lower than grey Sn).", "Magnetism: no moments survive from a start with parallel spins.", "Band gap (vdW-DF-cx): 0.40 eV, indirect, from Γ to X. The least direct gap is 1.27 eV, at X."]}, "run_times": {"this_calculation": ["VASP, vdW-DF-cx single point, 3 runs (3 atoms): from 18 s (4×4×4 k-mesh, spin-polarised, light settings) to 25 s (7×7×7 k-mesh) on 16 vCPUs (AMD EPYC), summing to 67 s.", "The learned potential PET-OMat, finite-difference Hessian to precondition DFT's relaxation (3 atoms): 7 s on 4 vCPUs (AMD EPYC).", "VASP, vdW-DF-cx relaxation (3 atoms, 5×5×5 k-mesh, 3 steps): 53 s on 16 vCPUs (AMD EPYC).", "VASP, vdW-DF-cx single point with band energies (3 atoms, 7×7×7 k-mesh, bands at 96 k-points): 34 s on 16 vCPUs (AMD EPYC).", "Together these used 42 vCPU-minutes."]}}